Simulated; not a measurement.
{"formula": "RbBrF6", "space_group": "R-3m", "property": "dielectric response", "method": {"name": "r²SCAN perturbation theory, at 0 K", "program": "dft", "known_error": "In our tests against measurements, in r²SCAN, electronic permittivities of main-group and closed-shell compounds were typically 4% too high (65 crystals)."}, "notes": ["The indices and the reflectance, at normal incidence, hold well below the gap and above the vibrations, and the polarisability is by Clausius and Mossotti's relation. A single permittivity is a mean over directions, and the single index and the reflectance follow from the mean electronic permittivity. The principal indices are listed lowest first, and the birefringence is their spread.", "Tensors have x along a and y in the plane of a and b, and a Born tensor is that of the atom at its site's listed position, with a row for each direction of the field.", "The listed frequencies are harmonic, at Γ and transverse, with each degenerate set given once, and a negative one is imaginary. Stability away from Γ wasn't calculated.", "The remaining notes are on the crystal's structure and ground state.", "The gap of a halide in r²SCAN is typically 25 to 35% too narrow, by our tests."], "caution": "Some of these results are doubtful; see the notes after them.", "values": {"static_permittivity": null, "electronic_permittivity": 2.34, "ionic_permittivity": null, "refractive_index": 1.53, "principal_refractive_indices": [1.52, 1.52, 1.551], "birefringence": 0.032, "reflectance_below_the_gap": 0.044, "electronic_polarisability_Å3_per_formula_unit": 9.71, "static_permittivity_tensor": null, "electronic_permittivity_tensor": [[2.31, 0, 0], [0, 2.31, 0], [0, 0, 2.41]], "born_charges_e": [{"site": "Rb", "mean": 1.36, "tensor": [[1.34, 0, 0], [0, 1.34, 0], [0, 0, 1.4]]}, {"site": "Br", "mean": 4.47, "tensor": [[4.29, 0, 0], [0, 4.29, 0], [0, 0, 4.84]]}, {"site": "F", "mean": -0.97, "tensor": [[-1.25, 0.54, -0.75], [0.54, -0.63, 0.43], [-0.77, 0.44, -1.04]]}], "infrared_active_frequencies_cm-1": [74, 86, 144, 191, 200, 473, 491], "permittivity_that_each_adds": null, "other_optical_frequencies_cm-1": [-39, 77, 177, 241, 242, 429, 563], "highest_polar_longitudinal_frequency_cm-1": 600}, "measured": ["Measured on RbBrF6 (R-3): highest zone-centre phonon 564 cm⁻¹ (powder, Raman spectroscopy at room temperature)."], "structure": {"cell": {"a": 7.761, "c": 7.575}, "sites": [["Rb", "3a", 0, 0, 0], ["Br", "3b", 0, 0, 0.5], ["F", "18h", 0.1127, 0.8873, 0.6469]], "relaxed_in": "r²SCAN", "starting_structure": "a calculated one from the Materials Cloud three-dimensional crystals database, as copied in the data set Massive Atomic Diversity"}, "ground_state": {"method": "r²SCAN", "program": "dft", "energy_above_hull_meV_per_atom": 0, "magnetic_order": "none"}, "notes_on_the_results": {"notes": ["The static permittivity is too unsure to count as a result. A vibration at Γ is imaginary, at 39i cm⁻¹, so in r²SCAN the crystal would distort, unless zero-point motion or heat holds it. The ions' response holds only at a minimum. Moving the atoms along the vibration at 39i cm⁻¹ would lower the space group to R-3. As calculated, the static permittivity would be 6.40 in the plane of a and b and 7.14 along c, with a mean of 6.64.", "The lowest optical vibration's kinetic energy is 100% F, and the highest one's 100% F.", "The structure's symmetry forbids piezoelectricity."]}, "run_times": {"this_property": ["r²SCAN DFPT Γ-point phonons, permittivity and Born charges with their ground state (8 atoms, 108 k-points, further k-points of its own for the field's response): 13 s on 16 vCPUs (AMD EPYC)."]}}